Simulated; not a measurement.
{"formula": "Pb2Sb2O7", "space_group": "Ima2", "property": "Seebeck coefficient against doping and temperature", "of": {"carriers": "electrons"}, "method": {"name": "Boltzmann equation at a constant relaxation time, on r²SCAN's bands with spin–orbit coupling", "program": "The DFT code and BoltzTraP2 26.3.1", "known_error": "In our only tests with gaps over 1 eV in r²SCAN, on three oxides and TiCoSb, whose gaps reach 2.2 eV, it fell short of all 14 measured coefficients, typically by a third."}, "notes": ["BoltzTraP2 interpolated the bands from 136 k-points that symmetry leaves distinct, and misses further points near the edges by about 2 meV.", "Each mass is that of one parabolic band with as many electrons and the same conductivity or Seebeck coefficient.", "The values without an axis are for grains of all orientations side by side.", "While one sign of carrier conducts, the coefficient depends on how the relaxation time changes with energy, and not on its length. The second set of values has scattering in proportion to the density of states, which in doped crystals missed measurements by more, nearly always falling short, and sometimes had the wrong sign.", "The highest power factor is sought among the dopings of 10¹⁷ to 10²¹ per cm³ that give the coefficient the carriers' own sign, and leave the Fermi level within 0.5 eV of the gap.", "Doping only moves the Fermi level in the static crystal's bands, which is crude at 10²¹ per cm³. Phonon drag and polarons are left out, and whether the crystal can be so doped or so heated isn't calculated.", "The remaining notes are on the crystal's structure and ground state.", "The gap in r²SCAN is typically 20 to 30% too narrow, by our tests."], "values": {"net_doping_per_cm3": [1e+18, 1e+19, 1e+20, 1e+21], "seebeck_coefficient_microvolt_per_K": {"300 K": [-507, -314, -144, -40], "600 K": [-612, -414, -225, -74], "900 K": [-666, -468, -274, -102]}, "seebeck_coefficient_with_scattering_by_density_of_states_microvolt_per_K": {"300 K": [-422, -232, -88, -33], "600 K": [-538, -342, -163, -59], "900 K": [-604, -407, -219, -78]}, "seebeck_coefficient_by_axis_microvolt_per_K": {"a": {"300 K": [-509, -315, -146, -34], "600 K": [-612, -415, -225, -66], "900 K": [-662, -464, -269, -92]}, "b": {"300 K": [-501, -307, -136, -33], "600 K": [-597, -399, -209, -62], "900 K": [-647, -449, -255, -85]}, "c": {"300 K": [-513, -320, -151, -49], "600 K": [-625, -428, -240, -88], "900 K": [-684, -486, -292, -118]}}, "conductivity_over_relaxation_time_1e18_per_ohm_m_s": {"300 K": [0.035, 0.34, 3.3, 25], "600 K": [0.031, 0.31, 3.0, 25], "900 K": [0.028, 0.28, 2.8, 24]}, "conductivity_over_relaxation_time_by_axis_1e18_per_ohm_m_s": {"a": {"300 K": [0.031, 0.31, 3.0, 23], "600 K": [0.028, 0.28, 2.8, 22], "900 K": [0.026, 0.26, 2.5, 21]}, "b": {"300 K": [0.038, 0.38, 3.5, 21], "600 K": [0.032, 0.32, 3.0, 20], "900 K": [0.027, 0.27, 2.6, 19]}, "c": {"300 K": [0.034, 0.34, 3.4, 32], "600 K": [0.033, 0.33, 3.3, 32], "900 K": [0.033, 0.33, 3.3, 32]}}, "fermi_level_above_the_conduction_band_bottom_eV": {"300 K": [-0.08, -0.02, 0.06, 0.26], "600 K": [-0.23, -0.11, 0.02, 0.25], "900 K": [-0.4, -0.22, -0.03, 0.24]}, "conductivity_mass_in_electron_masses": {"300 K": [0.82, 0.82, 0.86, 1.1], "600 K": [0.91, 0.91, 0.94, 1.1], "900 K": [0.99, 0.99, 1.0, 1.2]}, "seebeck_mass_in_electron_masses": {"300 K": [1.1, 1.1, 1.2, 1.3], "600 K": [1.2, 1.3, 1.3, 1.3], "900 K": [1.3, 1.3, 1.3, 1.2]}, "highest_power_factor_over_relaxation_time_1e10_W_per_m_K2_s": {"300 K": 6.9, "600 K": 18, "900 K": 29}, "doping_at_that_power_factor_per_cm3": {"300 K": 1e+20, "600 K": 3e+20, "900 K": 4e+20}, "seebeck_coefficient_at_that_power_factor_microvolt_per_K": {"300 K": -123, "600 K": -144, "900 K": -157}, "gap_of_these_bands_eV": 2.36}, "structure": {"cell": {"a": 10.47, "b": 7.903, "c": 7.505}, "sites": [["Pb", "4a", 0, 0, 0], ["Pb", "4b", 0.25, 0.2072, 0.2797], ["Sb", "4a", 0, 0, 0.5134], ["Sb", "4b", 0.25, 0.7477, 0.2613], ["O", "4b", 0.25, 0.6587, 0.5122], ["O", "8c", 0.0891, 0.2136, 0.5063], ["O", "8c", 0.1159, 0.577, 0.2132], ["O", "8c", 0.1215, 0.572, 0.8142]], "relaxed_in": "r²SCAN", "starting_structure": "a calculated one from the Materials Project"}, "ground_state": {"method": "r²SCAN", "program": "dft", "energy_above_hull_meV_per_atom": 4, "magnetic_order": "none"}, "notes_on_the_results": {"notes": ["The bands have a gap of 2.36 eV, against a gap of 2.42 eV without spin–orbit coupling.", "Within 0.3 eV of their bottom, the conduction bands have minima at a point near k = (0.02, 0.32, 0) (2 valleys, in one spin–orbit branch) and at a point near k = (0.02, 0.32, 0) (2 valleys, in one spin–orbit branch, 0.03 eV higher). Here k is in the reciprocal axes of the conventional cell. Valleys with a barrier of under 15 meV between them count as one. Where the coupling parts the spins, a valley that is named for a point may lie beside it."]}, "run_times": {"this_property": ["r²SCAN+SOC single point with band energies, 3 runs (22 atoms, 3×3×3 k-mesh): from 34 s (bands at 27 k-points) to 1.7 min (bands at 105 k-points) on 16 vCPUs (Intel Xeon), summing to 3.5 min.", "BoltzTraP2, band interpolation and Boltzmann transport (22 atoms, 16 bands, 136 irreducible k-points): 5 s on 4 vCPUs (Intel Xeon).", "BoltzTraP2, band interpolation and search for valleys (22 atoms, 16 bands, 136 irreducible k-points): 3 s on 4 vCPUs (Intel Xeon).", "Together these used 57 vCPU-minutes."]}}